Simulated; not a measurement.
{"formula": "Hf2V3Ge", "space_group": "P6_3/mmc", "property": "magnetic ordering temperature, exchange couplings and magnons", "method": {"name": "r²SCAN linear response, with a classical Monte Carlo", "program": "The DFT code and UppASD 6.0.2"}, "notes": ["The spins are turned slightly, with all the electrons free to relax, and the energy is mapped on E = −Σ J e·e over pairs of unit vectors, so a positive J favours parallel spins.", "The model leaves out anisotropy, which can hold a collinear order against a small gain.", "The Curie–Weiss temperature is much rougher than an ordering temperature, and can have the wrong sign where couplings compete.", "A coupling's neighbours are the number of such pairs that an atom of its first site has, on average.", "The values leave out spin–orbit coupling.", "The remaining notes are on the crystal's structure and ground state.", "r²SCAN can give a metal moments that are too large, or that the real one lacks, and can choose the wrong order."], "caution": "Some of these results are doubtful; see the notes after them.", "structure": {"cell": {"a": 5.242, "c": 8.459}, "sites": [["Hf", "4f", "1/3", "2/3", 0.058], ["V", "6h", 0.8234, 0.6468, 0.25], ["Ge", "2a", 0, 0, 0]], "relaxed_in": "r²SCAN", "starting_structure": "a calculated one from the Materials Project"}, "values": {"curie_temperature_K": null, "mean_field_temperature_K": null, "curie_weiss_temperature_K": -416, "model_keeps_the_order": false, "magnon_bandwidth_meV": null, "mean_spins_with_what_they_induce_μB": {"V": 1.25}, "chief_couplings": [{"pair": "V–V", "distance_Å": 2.46, "neighbours": 2, "spins": "67% opposed", "J_meV": -68.4}, {"pair": "V–V", "distance_Å": 2.78, "neighbours": 1.33, "spins": "opposed", "J_meV": -58.8}, {"pair": "V–V", "distance_Å": 2.78, "neighbours": 0.667, "spins": "parallel", "J_meV": -1.0}, {"pair": "V–V", "distance_Å": 4.52, "neighbours": 4, "spins": "33% opposed", "J_meV": {"from": 6.2, "to": 16.9}}, {"pair": "V–V", "distance_Å": 5.15, "neighbours": 4, "spins": "67% opposed", "J_meV": 6.2}, {"pair": "V–V", "distance_Å": 5.24, "neighbours": 2, "spins": "parallel", "J_meV": 4.0}, {"pair": "V–V", "distance_Å": 5.24, "neighbours": 2.67, "spins": "parallel", "J_meV": 1.5}, {"pair": "V–V", "distance_Å": 5.24, "neighbours": 1.33, "spins": "parallel", "J_meV": -0.8}, {"pair": "V–V", "distance_Å": 5.31, "neighbours": 1.33, "spins": "opposed", "J_meV": -3.9}, {"pair": "V–V", "distance_Å": 5.31, "neighbours": 0.667, "spins": "parallel", "J_meV": -2.6}, {"pair": "V–V", "distance_Å": 5.78, "neighbours": 8, "spins": "33% opposed", "J_meV": {"from": 0.8, "to": 3.4}}]}, "ground_state": {"method": "r²SCAN", "program": "dft", "energy_above_hull_meV_per_atom": null, "magnetic_order": "ferrimagnetic"}, "notes_on_the_results": {"notes": ["In this calculation it is a metal.", "All of one atom's couplings add up to: V +154 meV. In such a sum each counts as positive where it favours this order. The model fades them out between 12 and 24 Å, and each sum is of the faded ones, though the chief couplings are given whole. Pairs that the crystal's symmetry relates have different couplings in this order, which no Heisenberg model on a rigid lattice would give. One cause may be that the order strains the cell, so that the pairs' lengths differ from those listed by up to 0.04 Å. The couplings are therefore averaged, and then add up to: V +96.0 meV. In the model, parallel spins lie 102 meV per spin above this order, with the structure held.", "Cooled in UppASD, the model ends in a spiral or canted state, 15 meV per spin below this order. That gain is 23.6% of the cooled state's energy. In that state the V–V pairs at 2.46 Å that are parallel in this order have a mean cosine of −0.50, and the V–V pairs at 2.46 Å that are opposed in this order have a mean cosine of −0.50. That is for the averaged couplings. With those that were calculated, a small turn lowers this order's energy.", "In a classical Monte Carlo (UppASD) the cooled state orders at 94 K, against 488 K in mean field. Since that state isn't the collinear order that was calculated, neither of its temperatures is given as a value. Couplings from small turns may not hold so far from the calculated order, so they suggest only that turning some spins would lower it. Pairs with the small moments of V carry 57% of the couplings. Such moments change their size as they turn, which the model leaves out, so the temperatures are rough. In a ferrimagnet the Curie–Weiss temperature describes only the susceptibility far above the transition, and says little about the transition itself.", "The response is on a k-mesh of 500 points, with a smearing of 0.1 eV.", "A metal's distant couplings converge slowly. In our test on 142 metals of up to 16 atoms, by the force theorem, a k-mesh 1.5 times as fine, with the couplings faded out by 36 Å, changed the mean-field temperature by a median 1%. It changed those stiffnesses and magnon speeds that we would give as values by a median 3%, and one in ten by over 14%, and it reversed the order's stability against small turns in 9 of the metals.", "The remaining notes are on the crystal's structure and ground state.", "The energy above the hull isn't given, since it didn't pass our checks.", "In its magnetic order, a distortion strains the crystal by up to 0.4% and shifts atoms by up to 0.03 Å, which is averaged out in the structure that is given."]}, "run_times": {"this_property": ["r²SCAN single point (12 atoms, 96 k-points, spin-polarised, light settings): 39 s on 4 vCPUs (Intel Xeon).", "r²SCAN single point with exchange couplings (12 atoms, 500 k-points, spin-polarised): 60 min on 16 vCPUs (Intel Xeon).", "UppASD, classical Heisenberg Monte Carlo temperature scan with the model's ground state (6 spins and 5,142 couplings per cell, supercells of some thousands of spins): 11 min on 4 vCPUs (Intel Xeon).", "Together these used 17 vCPU-hours."]}}